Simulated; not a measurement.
{"step": "CH2NH* → CH2* + NH*", "face": "Ru(10-11)", "about": "Part of a network of reactions for the thermal atomic layer deposition of Ru on itself. The slab was cut from the crystal at rev-vdW-DF2's lattice (a = 2.711, c = 4.276 Å), and is 6.5 Å thick, with its lowest 50% of atoms held. In rev-vdW-DF2 its surface energy is 10% above that of the lowest face that was tried, (0001). In rev-vdW-DF2's tests of this slab with Cl, CO and an adatom, a finer k-mesh than the energies' moved an energy of adsorption by up to 0.02 eV (1.0%), a wider cell (where the site was the same) by 0.008 eV (0.4%), and more held layers by 0.09 eV (4.8%), where the percentages are of those energies' mean size.", "method": "Plane-wave PAW DFT in our DFT code. rev-vdW-DF2 made the structures and vibrations, from starts that learned potentials proposed, and r²SCAN+rVV10, optB88-vdW and RPBE are single points on those structures. optB88-vdW is close kin to rev-vdW-DF2, so their agreement shows little, and RPBE has no dispersion, so it binds large fragments too weakly. A star marks what is adsorbed. Each fragment is alone in its cell on a clean face, where a film that grows is crowded and rough. Energies are electronic, with no zero-point energy unless they say so. The slab is Ru56, with its lowest 28 atoms held, in a cell of 0.93 nm² by 22.5 Å, with a dipole correction. Its k-mesh is 2×2 shifted for structures and 3×3 for energies, which are extrapolated from a Gaussian smearing of 0.2 eV. Each energy had a search for lower electronic states. rev-vdW-DF2's also tested for a magnet, and the other methods have spin only where it found one. Wavenumbers are with the slab held still, so by the reduced mass the stretch of a bond to one of its atoms is too low, by up to about half where that atom is much the lighter. Reactants and products are each at their lowest found, and apart, from runs that aren't among those timed here. Free molecules and solids were relaxed in rev-vdW-DF2 too, in cells and meshes of their own, and each method has one cutoff for them and the slab. Atoms count as bonded within 1.22 times the sum of their covalent radii plus 0.1 Å, and hollows of different stacking aren't told apart.", "search": "The learned potential PET-MAD began 18 scans and 40 guesses with the bonds half made, and refined the lowest, which it also tried at 24 other places. Another learned potential climbed from 32 copies of the lowest tops. DFT tried 4 of the lowest paths, and a lower one may exist. Moves between sites and conformers are taken to be faster than the step. One calculator jumped between all these structures, which is the likely cause of any warning on its trajectory's energy.", "known_errors": ["Against 15 barriers of small molecules on Ru, Rh, Ir and NiAl, derived from measurements (three are those of functionals that match molecular beams, one of them RPBE), the mean absolute error was 0.41 eV (46% of the mean size) in rev-vdW-DF2, 0.50 (55%) in r²SCAN+rVV10, 0.35 (39%) in optB88-vdW and 0.16 (18%) in RPBE. On average rev-vdW-DF2 put the 7 from the gas 0.56 eV (77%) too low, the 5 splittings on the surface 0.29 eV (31%) too low and the 3 recombinations 0.28 eV (22%) too high. In rev-vdW-DF2, 29 differences between them of over 0.2 eV (0.87 on average) were 58% off, and 86% had the right sign. So rev-vdW-DF2 missed our pass mark (0.2 eV and 25%, with differences under 50% off and 85% right in sign). RPBE met it. Trends between faces are barely tested. No measured case had a halogen, a precursor or a large ligand, or was on Mo or a silicide.", "A random 162 steps were searched again on PET-MAD alone, about three times as hard and from another seed. In rev-vdW-DF2 its top was over 0.1 eV lower (about 14% of a typical barrier) in 24, and that much higher in 11. Only 10 of the lower ones were converged saddles that lead to the products, and those were at most 0.5 eV lower.", "As a test of the program alone, VASP made r²SCAN+rVV10 single points on the same structures for 1099 steps of smaller fragments without spin. Its barriers differed from our DFT code's by a mean 0.004 eV (0.6% of their mean size), and by at most 0.03."], "outcome": "The top is a saddle that was converged on DFT's forces, with a negative curvature along its mode. DFT relaxations from its two sides gave the structures before and after it. Those could stop at 0.05 eV/Å, so either may be a shelf and no true minimum.", "top_above_the_reactants_eV": {"rev-vdW-DF2": 1.21, "r²SCAN+rVV10": 1.26, "optB88-vdW": 1.17, "RPBE": 1.17, "range": "0.09 eV, 7% of their mean size (0.09 eV without RPBE)"}, "top_above_the_free_molecule_eV": {"rev-vdW-DF2": -1.23, "r²SCAN+rVV10": -1.43, "optB88-vdW": -1.14, "RPBE": -0.29, "range": "1.14 eV, 111% of their mean size (0.29 eV without RPBE)", "signs": "agree"}, "reaction_energy_eV": {"rev-vdW-DF2": -0.74, "r²SCAN+rVV10": -0.86, "optB88-vdW": -0.68, "RPBE": -0.7, "range": "0.18 eV, 24% of their mean size (0.18 eV without RPBE)", "signs": "agree"}, "rates": {"about": "By transition-state theory, at kT/h over the highest in free energy of the top and the two sides, with no tunnelling, diffusion or count of equivalent paths. Where two fragments meet, a constant is per site, and is to be multiplied by both coverages. The adsorbate's atoms vibrate harmonically on a rigid slab, with imaginary modes and those under 50 cm⁻¹ raised to that, which understates the entropy of what is loosely bound.", "°C": [200, 300, 400], "forward": {"rev-vdW-DF2_zero_point_change_to_the_top_eV": -0.06, "rev-vdW-DF2_prefactor_over_the_top_at_300_°C_per_s": "2.1e+13", "log10_rate_constant_per_s": {"rev-vdW-DF2": [0.9, 3.2, 4.8], "r²SCAN+rVV10": [0.4, 2.7, 4.4], "optB88-vdW": [1.4, 3.6, 5.1], "RPBE": [1.4, 3.6, 5.1], "range": [1.0, 0.9, 0.7], "range_without_RPBE": [1.0, 0.9, 0.7]}}, "backward": {"rev-vdW-DF2_zero_point_change_to_the_top_eV": 0.04, "rev-vdW-DF2_prefactor_over_the_top_at_300_°C_per_s": "1.1e+13", "log10_rate_constant_per_s": {"rev-vdW-DF2": [-8.2, -4.5, -1.9], "r²SCAN+rVV10": [-10.0, -6.0, -3.1], "optB88-vdW": [-7.1, -3.6, -1.1], "RPBE": [-7.3, -3.7, -1.2], "range": [2.9, 2.4, 2.0], "range_without_RPBE": [2.9, 2.4, 2.0]}}, "from_the_gas": {"about": "Of an ideal gas that is trapped at every collision, and then either leaves or takes this step, on 15 sites a nm².", "collisions_per_site_and_s_at_10_Pa": [15000.0, 14000.0, 13000.0], "log10_chance_per_collision": {"rev-vdW-DF2": [0.0, 0.0, 0.0], "r²SCAN+rVV10": [0.0, 0.0, 0.0], "optB88-vdW": [0.0, 0.0, 0.0], "RPBE": [-1.1, -1.6, -1.9], "range": [1.1, 1.6, 1.9], "range_without_RPBE": [0.0, 0.0, 0.0]}}}, "in_rev-vdW-DF2": {"apart": {"CH2NH*": "C to 2 Ru; H to 1 Ru; N to 2 Ru", "CH2*": "C to 3 Ru; H to 1 Ru", "NH*": "N to 4 Ru"}, "along_the_path": {"before": {"eV_against_the_top_on_the_structures_mesh": -0.93, "parting_C1–N4_Å": 1.41, "bonded": "C to 2 Ru; H to 1 Ru; N to 2 Ru"}, "top": {"eV_against_the_top_on_the_structures_mesh": 0.0, "parting_C1–N4_Å": 1.96, "bonded": "C to 2 Ru; N to 2 Ru"}, "after": {"eV_against_the_top_on_the_structures_mesh": -1.75, "parting_C1–N4_Å": 3.52, "bonded": "C to 4 Ru; H to 2 Ru; N to 3 Ru"}}, "at_the_top": {"bonds_to_the_slab_Å": {"C1–Ru(s)": [2.08, 2.27], "N4–Ru(s)": [1.96, 1.98]}, "own_bonds_Å": {"C1–H2": 1.1, "C1–H3": 1.1, "N4–H5": 1.03}, "bader_charge_e": -0.69, "bader_charges_e": {"C1": -0.27, "H2": 0.06, "H3": 0.04, "N4": -0.92, "H5": 0.4}, "work_function_eV": {"clean": 5.2, "with_it": 4.61}, "d_band_centre_of_the_bonded_atoms_when_clean_eV": -1.38, "largest_move_of_a_slab_atom_Å": 0.14, "wavenumbers_cm-1": "536i 169 193 395 467 540 558 603 788 825 921 1290 2942 3019 3365", "structure_Å": "C1 0.00 0.00 1.59; H2 0.43 0.90 2.04; H3 -0.18 -0.78 2.34; N4 -1.67 1.02 1.45; H5 -2.03 1.00 2.40; Ru(s) 1.00 -0.34 -0.21; Ru(s) -1.66 -0.42 0.11; Ru(s) -1.61 2.46 0.09"}}, "notes": ["No barrier was sought between the gas and its adsorbed state."], "run_times": ["a search for a fragment's poses with the learned potential PET-MAD (61 atoms): 109 s on 16 vCPUs (AMD EPYC).", "a search for a step's saddles with the learned potential PET-MAD (61 atoms): 1,510 s on 16 vCPUs (Intel Xeon).", "rev-vdW-DF2 search for a saddle and its ends in our DFT code, with the learned potential PET-MAD choosing the steps, 2 runs (61 atoms): 739 to 1,598 s each on 16 vCPUs (Intel Xeon).", "rev-vdW-DF2 relaxation of a slab in our DFT code (56 atoms): 27 s on 16 vCPUs (AMD EPYC).", "rev-vdW-DF2 single point on a slab in our DFT code, with a search for lower electronic states, 3 runs (56 to 61 atoms): 19 to 420 s each on 16 vCPUs (AMD EPYC, Intel Xeon).", "r²SCAN+rVV10 single point on a slab in our DFT code, with a search for lower electronic states, 2 runs (56 to 61 atoms): 134 to 220 s each on 16 vCPUs (AMD EPYC, Intel Xeon).", "optB88-vdW single point on a slab in our DFT code, with a search for lower electronic states, 2 runs (56 to 61 atoms): 45 to 89 s each on 16 vCPUs (AMD EPYC, Intel Xeon).", "RPBE single point on a slab in our DFT code, with a search for lower electronic states, 2 runs (56 to 61 atoms): 53 to 65 s each on 16 vCPUs (Intel Xeon).", "searches for saddles and their ends with a learned potential, and not DFT (61 atoms): 22 s on one shared H100.", "rev-vdW-DF2 force constants of an adsorbate by finite differences in our DFT code (61 atoms): 312 s on 16 vCPUs (AMD EPYC)."]}